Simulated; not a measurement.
{"formula": "NaSnS2", "space_group": "R-3m", "property": "surface energy and work function", "of": {"face": "(2 1 -3 4)", "termination": "NaSnS2, with NaSnS2 at 1.23 Å beneath it as cut"}, "method": {"name": "r²SCAN on a slab", "program": "dft", "known_error": "In our r²SCAN tests, work functions were 0.2 eV too low on average and up to 0.7 (37 faces of 16 crystals), and five elements' mean surface energies within 21% of measurement; compounds' are untested."}, "notes": ["The surface stress is rough: in our test on one face of a metal, it went from 0.8 to 1.9 N/m with the mesh and the thickness.", "The cut breaks 8.4 Na–S (2.89 Å) and 8.4 Sn–S (2.73 Å) bonds per nm², for the two new faces together.", "The slab is bare and stoichiometric. A learned potential (PET-OMat) chose its cut and starting positions, from which r²SCAN relaxed it, with its middle held. A reconstruction may have been missed, and no other thickness was tried.", "The values leave out spin–orbit coupling."], "caution": "Some of these results are doubtful; see the notes after them.", "values": {"surface_energy_J_per_m2": 0.15, "work_function_eV": 4.18, "tensile_surface_stress_averaged_over_directions_N_per_m": 0.6, "outer_atoms_move_out_from_slab_middle_A": {"S": -0.17, "Na": -0.1, "Sn": -0.06}}, "structure": {"cell": {"a": 3.872, "c": 20.317}, "sites": [["Na", "3a", 0, 0, 0], ["Sn", "3b", 0, 0, 0.5], ["S", "6c", 0, 0, 0.2435]], "relaxed_in": "r²SCAN", "starting_structure": "a calculated one from the Materials Project", "slab": {"atoms": 36, "thickness_A": 11.1, "surface_cell": {"a": 7.13, "b": 10.24, "gamma": 78.2}}}, "ground_state": {"method": "r²SCAN", "program": "dft", "energy_above_hull_meV_per_atom": 90, "magnetic_order": "none"}, "notes_on_the_results": {"notes": ["The atoms of so soft a crystal can stay where the learned potential left them, with forces under the limit, so the outer atoms' moves are unsure."]}, "run_times": {"this_property": ["The learned potential PET-OMat, first guess at the structure, which DFT may not use (4 atoms): 11 s on 4 vCPUs (AMD EPYC).", "The learned potential PET-OMat, screening and relaxations of candidate slabs, 3 runs (at most 112 atoms): from 24 s (1 face) to 2.0 min (13 faces) on 16 vCPUs (AMD EPYC), summing to 2.9 min.", "r²SCAN relaxation in a fixed cell, 2 runs (cell with vacuum): 18 s (16 atoms, 60 k-points, 5 steps) and 28 s (24 atoms, 50 k-points, 8 steps) on 16 vCPUs (AMD EPYC).", "r²SCAN relaxation in a fixed cell (36 atoms, 24 k-points, cell with vacuum, 7 steps): 5 s on one H100 GPU.", "r²SCAN single point, 4 runs: from 21 s (24 atoms, 98 k-points, cell with vacuum) to 71 s (36 atoms, 48 k-points, cell with vacuum) on 16 vCPUs, summing to 2.4 min.", "r²SCAN single point, 2 runs (4 atoms): 33 s (2,352 k-points) and 52 s (2,544 k-points) on 4 vCPUs.", "Together these used 1.7 vCPU-hours and 5 s of an H100.", "These runs were for 3 cuts of its faces together."]}}